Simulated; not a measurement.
{"formula": "Sc2O2Te", "space_group": "I4/mmm", "property": "surface energy and band edges", "of": {"face": "(1 0 5)", "termination": "half a plane of Te, with O at 0.50 Å beneath it as cut"}, "method": {"name": "r²SCAN on a slab", "program": "dft"}, "notes": ["The cut leaves half of one plane on each side, and a face that ends in a whole plane can have very different values.", "The cut breaks 19.6 Sc–Te (3.28 Å) and 4.9 Sc–O (2.09 Å) bonds per nm², for the two new faces together.", "The slab is bare and stoichiometric. A learned potential (PET-OMat) chose its cut and starting positions, from which r²SCAN relaxed it, with its middle held.", "The values leave out spin–orbit coupling."], "caution": "Some of these results are doubtful; see the notes after them.", "structure": {"cell": {"a": 3.712, "c": 11.776}, "sites": [["Sc", "4e", 0, 0, 0.3325], ["O", "4d", 0, 0.5, 0.25], ["Te", "2a", 0, 0, 0]], "relaxed_in": "r²SCAN", "starting_structure": "a calculated one from the Alexandria database", "slab": {"atoms": 90, "thickness_A": 17.9, "surface_cell": {"a": 7.42, "b": 11.15, "gamma": 99.6}}}, "values": {"surface_energy_J_per_m2": null, "ionisation_energy_eV": null, "electron_affinity_eV": null}, "ground_state": {"method": "r²SCAN", "program": "dft", "energy_above_hull_meV_per_atom": 47, "magnetic_order": "none"}, "notes_on_the_results": {"notes": ["More than 3.5 Å below the face, neighbouring atoms move 0.5 Å against each other as the slab relaxes, so it may no longer be a piece of this crystal. So its figures are unreliable, and none is given as a value.", "The remaining notes are on the crystal's structure and ground state.", "Learned potentials relaxed some other structures of this formula and put them higher, and DFT didn't calculate them, so one may still be lower.", "In r²SCAN, a gap as narrow as this crystal's is often half the real one, or less."], "on_the_method": {"known_error": "None applies, since it gives no value."}}, "run_times": {"this_property": ["The learned potential PET-OMat, first guess at the structure, which DFT may not use (5 atoms): 7 s on 4 vCPUs (Intel Xeon).", "The learned potential PET-OMat, screening and relaxations of candidate slabs, 3 runs (at most 128 atoms): from 78 s (1 face) to 3.5 min (12 faces) on 16 vCPUs, summing to 6.1 min.", "r²SCAN relaxation in a fixed cell, 7 runs (cell with vacuum): from 13 s (30 atoms, 25 k-points, 5 steps) to 2.6 min (90 atoms, 6 k-points, 9 steps) on 16 vCPUs, summing to 6.4 min.", "r²SCAN single point, 6 runs (cell with vacuum): from 15 s (30 atoms, 36 k-points) to 83 s (40 atoms, 105 k-points) on 16 vCPUs, summing to 3.8 min.", "r²SCAN single point, 5 runs: from 11 s (10 atoms, 6×6×6 k-mesh) to 54 s (5 atoms, 2,625 k-points) on 4 vCPUs (Intel Xeon), summing to 2.6 min.", "r²SCAN single point with band energies, 3 runs (cell with vacuum): from 35 s (40 atoms, 36 k-points, bands at 28 k-points) to 2.2 min (90 atoms, 12 k-points, bands at 17 k-points) on 16 vCPUs, summing to 4.2 min.", "r²SCAN single point with band energies (5 atoms, 243 k-points, bands at 1 k-point): 5 s on 4 vCPUs (Intel Xeon).", "HSE06 single point with band energies (5 atoms, 243 k-points, bands at 3 k-points): 9 s on 16 vCPUs (AMD EPYC).", "HSE06 single point, 2 runs (30 atoms, cell with vacuum): 60 s (16 k-points) and 1.8 min (18 k-points) on 16 vCPUs.", "Together these used 6.4 vCPU-hours.", "These runs were for 3 cuts of its faces together."]}}